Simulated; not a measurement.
{"formula": "Na2HPO3", "space_group": "P2_1/c", "property": "electric field gradients and quadrupole couplings", "method": {"name": "r²SCAN", "program": "dft", "known_error": "In our tests on 74 crystals, 83 quadrupole couplings of various elements lay typically 10% from the measured ones, and within 25% four times in five, though small ones can be far off."}, "notes": ["The gradients are for atoms at rest. Vzz is the tensor's principal value of largest size. A coupling is the size of eQVzz/h, for the isotope's tabulated quadrupole moment Q (Stone, IAEA, INDC(NDS)-0833, 2021). A site's number counts its element's sites in the structure's order.", "Our tests had no ²H. Where water or a CH₃, NH₃ or NH₄ group turns, a measured coupling is an average, and can be far smaller.", "The remaining notes are on the crystal's structure and ground state.", "The gap in r²SCAN is typically 20 to 30% too narrow, by our tests."], "caution": "Some of these results are doubtful; see the notes after them.", "structure": {"cell": {"a": 4.987, "b": 6.92, "c": 10.723, "beta": 115.47}, "sites": [["Na", "4e", 0.0258, 0.0615, 0.2552], ["Na", "4e", 0.381, 0.1957, 0.6056], ["H", "4e", 0.4246, 0.5692, 0.5864], ["P", "4e", 0.2573, 0.7383, 0.5729], ["O", "4e", 0.0117, 0.1851, 0.9017], ["O", "4e", 0.1694, 0.6902, 0.9252], ["O", "4e", 0.4631, 0.6232, 0.1846]], "relaxed_in": "r²SCAN", "starting_structure": "a calculated one from the Materials Project"}, "values": {"sites": {"Na1": {"Vzz_1e21_V_per_m2": 0.99, "asymmetry": 0.92, "Vzz_axis": "towards a neighbouring O", "isotope": "23Na", "quadrupole_coupling_size_MHz": 2.5, "highest_NQR_line_MHz": 1.42}, "Na2": {"Vzz_1e21_V_per_m2": -0.74, "asymmetry": 0.25, "Vzz_axis": "at 15° to its shortest bond (to O)", "isotope": "23Na", "quadrupole_coupling_size_MHz": 1.85, "highest_NQR_line_MHz": 0.936}, "H": {"Vzz_1e21_V_per_m2": 1.74, "asymmetry": 0.01, "isotope": "2H", "quadrupole_coupling_size_MHz": 0.12, "highest_NQR_line_MHz": 0.09}, "P": {"Vzz_1e21_V_per_m2": -0.53, "asymmetry": 0.68}, "O1": {"Vzz_1e21_V_per_m2": 7.26, "asymmetry": 0.34, "isotope": "17O", "quadrupole_coupling_size_MHz": 4.49, "highest_NQR_line_MHz": 1.32}, "O2": {"Vzz_1e21_V_per_m2": 7.15, "asymmetry": 0.19, "isotope": "17O", "quadrupole_coupling_size_MHz": 4.43, "highest_NQR_line_MHz": 1.32}, "O3": {"Vzz_1e21_V_per_m2": 7.18, "asymmetry": 0.21, "isotope": "17O", "quadrupole_coupling_size_MHz": 4.44, "highest_NQR_line_MHz": 1.32}}}, "ground_state": {"method": "r²SCAN", "program": "dft", "energy_above_hull_meV_per_atom": 0, "magnetic_order": "none"}, "notes_on_the_results": {"notes": ["Where the asymmetry is near 1, Vzz's sign and axis say little."]}, "run_times": {"this_property": ["r²SCAN single point with electric field gradients (28 atoms, 120 k-points): 9 s on 16 vCPUs (AMD EPYC)."]}}